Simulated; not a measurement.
{"formula": "Ba2Mn2O5", "space_group": "Imma", "property": "band gap", "method": {"name": "HSE06, without phonons or spin–orbit coupling", "program": "dft", "known_error": "In our tests HSE06 and r²SCAN disagreed on which magnets are half-metals, as on Co₂MnSi and Co₂FeSi, and we have no test of one spin's gap against measurement."}, "notes": ["HSE06 exaggerates a metal's splitting of the spins, and can make a half-metal of one that really has no such gap, or no moments.", "The calculation keeps the crystal's symmetry, so it could miss a gap that needs orbitals or charges to order, or atoms to pair.", "The remaining notes are on the crystal's structure and ground state.", "r²SCAN+U can choose the wrong magnetic order, or give one to a crystal that really has none."], "caution": "The crystal's structure or ground state is in some doubt; see the notes after the results.", "structure": {"cell": {"a": 5.744, "b": 16.136, "c": 5.746}, "sites": [["Ba", "8h", 0, 0.1158, 0.4947], ["Mn", "4a", 0, 0, 0], ["Mn", "4e", 0, 0.25, 0.0416], ["O", "4c", 0.25, 0.25, 0.25], ["O", "8g", 0.25, 0.0045, 0.25], ["O", "8h", 0, 0.1387, 0.9593]], "relaxed_in": "r²SCAN+U (U = 1.7 eV on Mn)", "starting_structure": "a calculated one from the Materials Project"}, "values": {"band_gap_eV": 0.0, "gap_of_one_spin_eV": 3.53, "sizes_of_the_largest_moments_within_atomic_spheres_μB": {"Mn": 3.61}}, "ground_state": {"method": "r²SCAN+U", "program": "dft", "energy_above_hull_meV_per_atom": 76, "band_gap_eV": 0.0, "magnetic_order": "ferromagnetic", "kind_of_order_is_decided_in_this_method": false}, "notes_on_the_results": {"notes": ["The valence and conduction bands overlap, by at least 0.64 eV.", "It is a half-metal in HSE06: the minority spin has a gap of 3.53 eV, with the Fermi level about 1.7 eV above the gap's lower edge.", "In r²SCAN+U it is a half-metal too.", "The remaining notes are on the crystal's structure and ground state.", "The crystal's relaxation began in space group Ima2 with 18 atoms in the primitive cell, and ended within 0.03 Å of the higher symmetry of space group Imma.", "The crystal lies 76 meV per atom above another structure of this formula, one from our own calculations in space group Ama2.", "The crystal comes out as a metal with its U, which suits insulators: a U favours moments, and an order of charges or orbitals that would open a gap can be missed."]}, "run_times": {"this_property": ["HSE06 single point with band energies, 2 runs (18 atoms, 64 k-points, bands at 8 k-points, spin-polarised): 1.8 to 2.0 min each on 16 vCPUs (AMD EPYC).", "PBEsol+U single point, 2 runs (18 atoms, 9 k-points, spin-polarised): 10 to 11 s each on 4 vCPUs (AMD EPYC).", "PBEsol+U search for the lowest filling of the orbitals (18 atoms, 9 k-points, spin-polarised, light settings): 37 s on 4 vCPUs (AMD EPYC).", "Together these used 65 vCPU-minutes."]}}